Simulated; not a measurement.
{"formula": "CaAg4In4", "space_group": "I4/m", "property": "plasma frequency and Fermi velocity", "method": {"name": "r²SCAN", "program": "The DFT code and BoltzTraP2 26.3.1", "known_error": "In our tests on 28 metals, its plasma frequencies missed the measured ones by 13% in the median and were mostly too high, most of all in the magnets Fe and FeSn, at 1.7 and 2.6 times the measured."}, "notes": ["BoltzTraP2 interpolated the bands from 1076 irreducible k-points. The sums over the Fermi surface are at 300 K, without spin–orbit coupling. The plasma frequency is Drude's, unscreened. All electrons are taken to have one mean free path λ, which isn't calculated. Correlations that make electrons heavier are left out."], "values": {"plasma_frequency_eV": 5.15, "rms_fermi_velocity_1e5_m_per_s": 8.68, "resistivity_times_mean_free_path_1e-16_ohm_m2": 16.8, "lowest_plasma_frequency_eV": 4.56, "highest_plasma_frequency_eV": 6.17, "resistivity_times_mean_free_path_along_best_axis_1e-16_ohm_m2": 11.8, "resistivity_times_mean_free_path_along_worst_axis_1e-16_ohm_m2": 21.2}, "structure": {"cell": {"a": 9.233, "c": 4.877}, "sites": [["Ca", "2a", 0, 0, 0], ["Ag", "8h", 0.3034, 0.4001, 0], ["In", "8h", 0.0994, 0.6364, 0]], "relaxed_in": "r²SCAN", "starting_structure": "a calculated one from the Alexandria database"}, "ground_state": {"method": "r²SCAN", "program": "dft", "energy_above_hull_meV_per_atom": 114, "magnetic_order": "none"}, "notes_on_the_results": {"notes": ["The plasma frequency is 4.56 eV in the ab plane and 6.17 along c, with a root mean square of 5.15. On their own k-mesh, these sums have 0.31 states per eV and atom at the Fermi level.", "The resistivity times λ is 21.2 × 10⁻¹⁶ Ω m² in the ab plane and 11.8 along c, with a harmonic mean of 16.8."]}, "run_times": {"this_property": ["r²SCAN single point with band energies (9 atoms, 256 k-points, bands at 56 k-points): 29 s on 4 vCPUs (Intel Xeon).", "r²SCAN single point with band energies, 6 runs (9 atoms, 256 k-points): from 10 s (bands at 143 k-points) to 31 s (bands at 320 k-points) on 16 vCPUs, summing to 2.0 min.", "BoltzTraP2, band interpolation and Boltzmann transport, 4 runs (9 atoms, 6 bands): from 9 s (56 irreducible k-points) to 21 s (1,076 irreducible k-points) on 4 vCPUs (AMD EPYC), summing to 54 s.", "Together these used 38 vCPU-minutes."]}}